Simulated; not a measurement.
{"formula": "MnTiTe4", "space_group": "P2/m", "property": "electric field gradients and quadrupole couplings", "method": {"name": "r²SCAN+rVV10", "program": "dft", "known_error": "In our tests on 74 crystals, none a known magnet or with a U, 83 quadrupole couplings lay typically 10% from the measured ones, but small ones can be far off, and in four salts with nearly degenerate d orbitals Fe's Mössbauer splittings were mostly 1.6 to 3 times too large."}, "notes": ["The gradients are for atoms at rest. Vzz is the tensor's principal value of largest size. A coupling is the size of eQVzz/h, for the isotope's tabulated quadrupole moment Q (Stone, IAEA, INDC(NDS)-0833, 2021). A site's number counts its element's sites in the structure's order.", "Spin–orbit coupling is left out, which can move the gradients at and beside Te. In our tests it moved some heavy elements' by next to nothing, and Bi's in Bi₂Se₃ by over half.", "The gradients are those of the magnetic state, whose order, uneven filling of the orbitals or slight distortion can give a site a gradient or an asymmetry that the structure's symmetry forbids. Where it makes a site's atoms differ, the largest is given. An NQR line leaves out the hyperfine field of that order, which would split it.", "The remaining notes are on the crystal's structure and ground state.", "r²SCAN+rVV10 can give a metal moments that are too large, or that the real one lacks, and can choose the wrong order."], "caution": "Some of these results are doubtful; see the notes after them.", "values": {"sites": {"Mn": {"Vzz_1e21_V_per_m2": -1.45, "asymmetry": 0.82, "Vzz_axis": "at 52° to its shortest bond (to Te)", "isotope": "55Mn", "quadrupole_coupling_size_MHz": 11.6, "highest_NQR_line_MHz": 3.15}, "Ti": {"Vzz_1e21_V_per_m2": -2.17, "asymmetry": 0.61, "isotope": "49Ti", "quadrupole_coupling_size_MHz": 13.0, "highest_NQR_line_MHz": 2.67}, "Te1": {"Vzz_1e21_V_per_m2": 20.5, "asymmetry": 0.65}, "Te2": {"Vzz_1e21_V_per_m2": -21.0, "asymmetry": 0.29}}}, "structure": {"cell": {"a": 6.547, "b": 3.799, "c": 7.017, "beta": 107.89}, "sites": [["Mn", "1a", 0, 0, 0], ["Ti", "1e", 0.5, 0.5, 0], ["Te", "2m", 0.2482, 0, 0.7499], ["Te", "2n", 0.2445, 0.5, 0.246]], "relaxed_in": "r²SCAN+rVV10", "starting_structure": "a calculated one from the Alexandria database"}, "ground_state": {"method": "r²SCAN+rVV10", "program": "dft", "energy_above_hull_meV_per_atom": 32, "magnetic_order": "ferromagnetic"}, "notes_on_the_results": {"notes": ["By Löwdin's projections, Mn's d orbitals hold 5.53 electrons, and dxy + dx²−y² − (dxz + dyz)/2 − dz² is −0.01, with z along the axis of Vzz. These counts move charge from anions to cations, so they compare only between sites with like neighbours, and to about 0.03 electron. A positive imbalance makes Vzz more positive, but uneven p orbitals, which aren't counted, often outweigh it.", "At Ti, Te1 and Te2, a coarser mesh of k-points may change the gradient by up to a quarter, or by 0.04 × 10²¹ V/m² where it is small.", "Where the asymmetry is near 1, Vzz's sign and axis say little.", "The remaining notes are on the crystal's structure and ground state.", "Another structure of this formula, one built by analogy with a form of TiTaTe₄, in space group P-3m1, lies 19 meV per atom below the crystal."]}, "run_times": {"this_property": ["r²SCAN+rVV10 single point with electric field gradients, 2 runs (6 atoms, spin-polarised): 71 s (1,120 k-points) and 2.0 min (2,304 k-points) on 16 vCPUs (Intel Xeon).", "r²SCAN+rVV10 single point (6 atoms, 560 k-points, spin-polarised): 35 s on 16 vCPUs (Intel Xeon).", "Together these used 61 vCPU-minutes."]}}